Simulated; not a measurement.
{"formula": "BaAu2Sn", "space_group": "R-3m", "property": "orbital make-up of the electronic states", "method": {"name": "r²SCAN, with Löwdin's projections of the states", "program": "our DFT code", "known_error": "In our tests on 61 crystals, our DFT code and VASP agreed within 0.05 eV on a centre and 1 point on a share nine times in ten, but another choice of orbitals often changes a share by 10 to 60% of itself, and typically moves a centre by 0.1 eV, or by 0.3 for an early metal's d and 0.7 for a metal's p."}, "notes": ["Our DFT code projects the states on free atoms' orbitals, made orthogonal by Löwdin's method, and our own script averages over energy, so counts and shares are approximate.", "A shell's centre is the mean energy of the middle 80% of its filled states, over all its element's atoms, and its marks are the means around their 10% and 90% points. Its count includes its share of the bonds, so a formally empty shell has one too.", "Energies are from the Fermi level, and states are counted down to −12 eV, or −17 for Ba 5p, Sn 5s and Sn 5p. A shell may have gaps between its marks, so its centre is a mean and needn't be a level. Weight in a distant band can pull a mark far out, and the centre too.", "Densities of states are of both spins, and are converged to about 5%, except beside narrow peaks and in dips. Those at the Fermi level are averaged over about 0.1 eV, so beside a steep edge they take in its tail.", "The rest of the states lies in shells that aren't named, such as most elements' outer s, or in no orbital, as between the atoms. Most metals' empty p shells aren't projected on, so their neighbours' counts and shares take in part of that weight.", "The empty d shell of Ba is projected on for the shares, and not for the counts.", "The d shell of Ba is wide enough to take in part of the neighbours' states, so its weight at the Fermi level can be too high.", "These states are calculated without spin–orbit coupling, which would split Au 5d, Ba 5p and Sn 5p."], "structure": {"cell": {"a": 4.765, "c": 17.041}, "sites": [["Ba", "3a", 0, 0, 0], ["Au", "6c", 0, 0, 0.2087], ["Sn", "3b", 0, 0, 0.5]], "relaxed_in": "r²SCAN", "starting_structure": "a calculated one from the Alexandria database"}, "values": {"filled_shells": {"Ba 5p": {"electrons_per_atom": 6.0, "centre_eV": -13.89, "lower_mark_eV": -14.0, "upper_mark_eV": -13.7}, "Au 5d": {"electrons_per_atom": 9.8, "centre_eV": -4.57, "lower_mark_eV": -5.7, "upper_mark_eV": -3.6}, "Sn 5s": {"electrons_per_atom": 1.7, "centre_eV": -7.34, "lower_mark_eV": -9.2, "upper_mark_eV": -1.8}, "Sn 5p": {"electrons_per_atom": 3.3, "centre_eV": -2.84, "lower_mark_eV": -6.2, "upper_mark_eV": -0.4}}, "states_at_the_fermi_level_per_eV_per_atom": 0.35, "mean_states_per_eV_per_atom_in_ranges_from_the_fermi_level": {"−1.5 to 0 eV": 0.42, "−0.3 to 0 eV": 0.41, "0 to 0.3 eV": 0.37, "0 to 1.5 eV": 0.49}, "shares_at_the_fermi_level_percent": {"Sn 5p": 34, "Ba 5d": 26, "Au 5d": 10, "Sn 5s": 6, "the rest": 24}, "states_at_the_fermi_level_per_eV_per_atom_of_its_element": {"Ba 5d": 0.37, "Au 5d": 0.067, "Sn 5s": 0.088, "Sn 5p": 0.48}}, "ground_state": {"method": "r²SCAN", "program": "our DFT code", "energy_above_hull_meV_per_atom": 94, "magnetic_order": "none"}, "notes_on_the_results": {"notes": ["Within 1.5 eV of the Fermi level the density of states, per eV and atom and averaged over about 0.1 eV, is highest (0.68) at +0.90 eV. Within 1.5 eV of the Fermi level it is lowest (0.25) at −1.15 eV."]}, "run_times": {"this_property": ["Our DFT code, r²SCAN single point with density of states, 2 runs (4 atoms, 9×9×9 k-mesh, 16×16×16 k-mesh for the density of states): 39 to 40 s each on 4 vCPUs (AMD EPYC).", "Of these, the runs added for the analysis of the shells (methods run: r²SCAN) used 2.6 vCPU-minutes.", "Of these, the runs added for the analysis of the Fermi level (methods run: r²SCAN) used 2.7 vCPU-minutes.", "A calculation may also rest on runs that weren't added for it."]}}